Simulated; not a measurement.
{"formula": "SrAgAuZn", "space_group": "R3m", "property": "orbital make-up of the electronic states", "method": {"name": "r²SCAN, with Löwdin's projections of the states", "program": "our DFT code", "known_error": "In our tests on 61 crystals, our DFT code and VASP agreed within 0.05 eV on a centre and 1 point on a share nine times in ten, but another choice of orbitals often changes a share by 10 to 60% of itself, and typically moves a centre by 0.1 eV, or by 0.3 for an early metal's d and 0.7 for a metal's p."}, "notes": ["Our DFT code projects the states on free atoms' orbitals, made orthogonal by Löwdin's method, and our own script averages over energy, so counts and shares are approximate.", "A shell's centre is the mean energy of the middle 80% of its filled states, over all its element's atoms, and its marks are the means around their 10% and 90% points. Its count includes its share of the bonds, so a formally empty shell has one too.", "In our tests against measurement (in arXiv:1505.05245 and arXiv:2007.11150), r²SCAN put the d states of Zn and Cd 1.6 to 3.2 eV too high.", "Energies are from the Fermi level, and states are counted down to −12 eV, or −17 for Zn 3d. A shell may have gaps between its marks, so its centre is a mean and needn't be a level. Weight in a distant band can pull a mark far out, and the centre too.", "Densities of states are of both spins, and are converged to about 5%, except beside narrow peaks and in dips. Those at the Fermi level are averaged over about 0.1 eV, so beside a steep edge they take in its tail.", "The empty d shell of Sr is projected on for the shares, and not for the counts.", "The d shell of Sr is wide enough to take in part of the neighbours' states, so its weight at the Fermi level can be too high.", "These states are calculated without spin–orbit coupling, which would split Au 5d."], "caution": "Some of these results are doubtful; see the notes after them.", "structure": {"cell": {"a": 4.544, "c": 15.947}, "sites": [["Sr", "3a", 0, 0, 0], ["Ag", "3a", 0, 0, 0.2012], ["Au", "3a", 0, 0, 0.796], ["Zn", "3a", 0, 0, 0.4926]], "relaxed_in": "r²SCAN", "starting_structure": "a calculated one from the Alexandria database"}, "values": {"filled_shells": {"Ag 4d": {"electrons_per_atom": 9.9, "centre_eV": -5.21, "lower_mark_eV": -6.2, "upper_mark_eV": -4.1}, "Au 5d": {"electrons_per_atom": 9.8, "centre_eV": -4.85, "lower_mark_eV": -6.2, "upper_mark_eV": -4.0}, "Zn 3d": {"electrons_per_atom": 10.0, "centre_eV": -7.63, "lower_mark_eV": -7.9, "upper_mark_eV": -6.8}}, "states_at_the_fermi_level_per_eV_per_atom": 0.39, "mean_states_per_eV_per_atom_in_ranges_from_the_fermi_level": {"−1.5 to 0 eV": 0.32, "−0.3 to 0 eV": 0.34, "0 to 0.3 eV": 0.45, "0 to 1.5 eV": 0.53}, "shares_at_the_fermi_level_percent": {"Sr 4d": 30, "Au 5d": 3, "Ag 4d": 2, "the rest": 65}, "states_at_the_fermi_level_per_eV_per_atom_of_its_element": {"Sr 4d": 0.47, "Ag 4d": 0.031, "Au 5d": 0.052, "Zn 3d": 0.005}}, "ground_state": {"method": "r²SCAN", "program": "our DFT code", "energy_above_hull_meV_per_atom": 47, "magnetic_order": "none"}, "notes_on_the_results": {"notes": ["Within 1.5 eV of the Fermi level the density of states, per eV and atom and averaged over about 0.1 eV, is highest (0.67) at +1.15 eV. Within 1.5 eV of the Fermi level it is lowest (0.28) at −0.55 eV.", "The rest of the states lies in shells that aren't named, such as most elements' outer s, or in no orbital, as between the atoms. At the Fermi level it is so large that the named shells are a poor description. Most metals' empty p shells aren't projected on, so their neighbours' counts and shares take in part of that weight."]}, "run_times": {"this_property": ["Our DFT code, r²SCAN single point with density of states, 2 runs (4 atoms, 9×9×9 k-mesh, 17×17×17 k-mesh for the density of states): 1.7 min each on 4 vCPUs (Intel Xeon).", "Of these, the runs added for the analysis of the shells (methods run: r²SCAN) used 6.9 vCPU-minutes.", "Of these, the runs added for the analysis of the Fermi level (methods run: r²SCAN) used 6.9 vCPU-minutes.", "A calculation may also rest on runs that weren't added for it."]}}